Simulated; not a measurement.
{"formula": "La3RhSi3", "space_group": "C2/m", "property": "relaxed structure and formation energy", "method": {"name": "r²SCAN", "program": "dft", "known_error": "On alloys and other crystals with few anions or none in our tests, it missed measured formation enthalpies by 0.05 eV per atom and volumes by 1.5% on average. Its competing phases and elements may have used any of our builds. Put on one zero, their energies agreed within 0.13 meV per atom in nine of ten, but about one magnetic run in fifty ended in another state."}, "notes": ["A learned potential took the relaxation's first steps, and DFT finished it. No distortion of lower symmetry was looked for, except any that an order of spins or orbitals brings, so the crystal may be unstable against one.", "The hull is built from a list of measured and predicted phases of these elements, in the same method. Most of those were relaxed by a learned potential and then loosely by DFT, which in a few left the potential's cell as it was.", "In our tests the cohesive energies of 22 transition metals missed by 0.4 eV per atom on average, and a compound carries its elements' errors in proportion.", "The states at the Fermi level are averaged over about 0.1 eV.", "A label such as La1 counts that element's sites, in the structure's order.", "The formation energy is relative to double hcp La, fcc Rh and diamond Si.", "Our list of phases has no other structure of this formula, so none was compared.", "r²SCAN can give a metal moments that are too large, or that the real one lacks, and can choose the wrong order."], "structure": {"cell": {"a": 11.589, "b": 4.357, "c": 14.115, "beta": 111.16}, "sites": [["La", "4i", 0.0198, 0, 0.382], ["La", "4i", 0.1062, 0, 0.9201], ["La", "4i", 0.2444, 0, 0.2249], ["Rh", "4i", 0.2624, 0, 0.5821], ["Si", "4i", 0.3415, 0, 0.4495], ["Si", "4i", 0.4032, 0, 0.9245], ["Si", "4i", 0.4414, 0, 0.7586]], "relaxed_in": "r²SCAN", "before_relaxation": {"source": "a calculated one from the Open Quantum Materials Database", "space_group": "C2/m", "cell": {"a": 11.232, "b": 4.407, "c": 14.198, "beta": 112.14}, "sites": [["La", "4i", 0.0188, 0, 0.3751], ["La", "4i", 0.1028, 0, 0.9211], ["La", "4i", 0.2496, 0, 0.2297], ["Rh", "4i", 0.2573, 0, 0.5807], ["Si", "4i", 0.3594, 0, 0.4566], ["Si", "4i", 0.3961, 0, 0.9237], ["Si", "4i", 0.4396, 0, 0.7611]]}}, "values": {"formation_energy_eV_per_atom": -0.868, "energy_above_hull_meV_per_atom": 47, "cohesive_energy_eV_per_atom": 5.33, "band_gap_eV": 0.0, "states_at_fermi_level_per_eV_per_atom": 0.45, "unenhanced_sommerfeld_coefficient_mJ_per_K2_per_mol_of_atoms": 1.06, "density_g_per_cm3": 6.04, "volume_Å3_per_atom": 23.74, "magnetic_order": "antiferromagnetic", "kind_of_order_is_decided_in_this_method": true, "net_moment_μB_per_formula_unit": 0.0, "dimensions_of_bonding": 3, "is_polar": false, "nearest_neighbours_Å": {"Rh–Si": 2.36, "Si–Si": 2.48, "La–Si": 2.96}, "neighbours": {"La1": "7 Si at 3.09 to 3.50 Å, 4 Rh (1 at 3.19, 2 at 3.23 and 1 at 3.49 Å) and 5 La (1 at 3.52, 2 at 3.84 and 2 at 3.98 Å)", "La2": "7 Si at 3.12 to 3.42 Å and 8 La at 3.81 to 4.01 Å", "La3": "6 Si (5 at 2.96 to 3.13 and 1 at 3.56 Å), 2 Rh at 3.51 Å and 7 La at 3.81 to 4.01 Å", "Rh": "4 Si (1 at 2.36, 2 at 2.45 and 1 at 2.60 Å), 2 Rh at 3.12 Å and 6 La at 3.19 to 3.51 Å", "Si1": "3 Rh (1 at 2.36 and 2 at 2.45 Å) and 5 La (1 at 2.96, 2 at 3.20 and 2 at 3.37 Å) [1 more La at 3.50 Å]", "Si2": "2 Si at 2.48 and 2.54 Å (113° apart) and 7 La at 3.08 to 3.42 Å", "Si3": "1 Si at 2.54 Å, 1 Rh at 2.60 Å (Si–Si–Rh 123°) and 7 La at 3.09 to 3.56 Å"}, "lowest_mixture_of_other_formulas": [{"formula": "La4Si3", "space_group": "I-43d", "share_of_atoms": 0.4, "formation_energy_eV_per_atom": -0.762, "structure_is_by_analogy": true}, {"formula": "La2RhSi3", "space_group": "P6/mmm", "share_of_atoms": 0.343, "formation_energy_eV_per_atom": -0.989, "structure_is_from": "the Materials Project"}, {"formula": "LaRhSi", "space_group": "P2_13", "share_of_atoms": 0.257, "formation_energy_eV_per_atom": -1.054, "structure_is_from": "the Materials Project"}], "energy_above_that_mixture_meV_per_atom": 47}, "run_times": {"relaxation_and_ground_state": ["The learned potential PET-MAD, first guess at the structure, which DFT may not use (14 atoms): 11 s on 4 vCPUs (Intel Xeon).", "r²SCAN single point, 2 runs (14 atoms): 18 s (120 k-points, light settings) and 36 s (36 k-points, spin-polarised) on 4 vCPUs (AMD EPYC).", "r²SCAN single point, 30 runs (spin-polarised): from 11 s (14 atoms, 120 k-points, light settings) to 75 s (28 atoms, 60 k-points, light settings) on 16 vCPUs (AMD EPYC), summing to 20 min.", "r²SCAN relaxation, 2 runs (spin-polarised): 32 s (14 atoms, 144 k-points, 6 steps) and 46 s (28 atoms, 60 k-points, 4 steps) on 16 vCPUs (AMD EPYC).", "r²SCAN single point with band energies (28 atoms, 144 k-points, bands at 117 k-points, spin-polarised): 2.4 min on 16 vCPUs (AMD EPYC).", "Together these used 6.5 vCPU-hours."]}}